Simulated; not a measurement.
{"formula": "InSbS4", "space_group": "P2/m", "property": "orbital make-up of the electronic states", "method": {"name": "r²SCAN+rVV10, with Löwdin's projections of the states", "program": "our DFT code", "known_error": "In our tests on 61 crystals, our DFT code and VASP agreed within 0.05 eV on a centre and 1 point on a share nine times in ten, but another choice of orbitals often changes a share by 10 to 60% of itself, and typically moves a centre by 0.1 eV, or by 0.3 for an early metal's d and 0.7 for a metal's p."}, "notes": ["Our DFT code projects the states on free atoms' orbitals, made orthogonal by Löwdin's method, and our own script averages over energy, so counts and shares are approximate.", "A shell's centre is the mean energy of the middle 80% of its filled states, over all its element's atoms, and its marks are the means around their 10% and 90% points. Its count includes its share of the bonds, so a formally empty shell has one too.", "Energies are from the valence-band top, and states are counted down to −17 eV. A shell may have gaps between its marks, so its centre is a mean and needn't be a level. Weight in a distant band can pull a mark far out, and the centre too.", "The shares of the highest filled and the lowest empty state are means over any states that are degenerate with them. Those within 0.3 eV can differ, since a flatter band nearby can outweigh that state.", "The rest of the states lies in shells that aren't named, such as most elements' outer s, or in no orbital, as between the atoms.", "These states are calculated without spin–orbit coupling, which would split In 5p and Sb 5p.", "The remaining notes are on the crystal's structure and ground state.", "Without spin–orbit coupling, a narrow gap in r²SCAN+rVV10 of a compound of Sb, Te, Hg or Tl can be too wide as well as too narrow."], "values": {"filled_shells": {"In 5s": {"electrons_per_atom": 0.9, "centre_eV": -6.03, "lower_mark_eV": -13.1, "upper_mark_eV": -3.9}, "In 5p": {"electrons_per_atom": 1.6, "centre_eV": null, "lower_mark_eV": null, "upper_mark_eV": -1.5}, "Sb 5s": {"electrons_per_atom": 1.4, "centre_eV": -10.12, "lower_mark_eV": -14.7, "upper_mark_eV": -7.5}, "Sb 5p": {"electrons_per_atom": 2.5, "centre_eV": null, "lower_mark_eV": null, "upper_mark_eV": -2.9}, "S 3p": {"electrons_per_atom": 4.5, "centre_eV": -2.27, "lower_mark_eV": -5.4, "upper_mark_eV": -0.5}}, "shares_within_0.3_eV_of_the_valence_band_top_percent": {"S 3p": 97, "the rest": 3}, "shares_within_0.3_eV_of_the_conduction_band_bottom_percent": {"S 3p": 65, "Sb 5s": 27, "Sb 5p": 1, "In 5p": 1, "the rest": 6}, "shares_of_the_highest_filled_state_percent": {"S 3p": 98, "the rest": 2}, "shares_of_the_lowest_empty_state_percent": {"S 3p": 66, "Sb 5s": 28, "In 5p": 1, "the rest": 6}}, "structure": {"cell": {"a": 6.381, "b": 3.666, "c": 5.909, "beta": 89.8}, "sites": [["In", "1a", 0, 0, 0], ["Sb", "1e", 0.5, 0.5, 0], ["S", "2m", 0.3423, 0, 0.251], ["S", "2n", 0.1817, 0.5, 0.7544]], "relaxed_in": "r²SCAN+rVV10", "starting_structure": "a calculated one from the Alexandria database"}, "ground_state": {"method": "r²SCAN+rVV10", "program": "our DFT code", "energy_above_hull_meV_per_atom": 66, "magnetic_order": "none"}, "notes_on_the_results": {"notes": ["Part of In 5p lies far down, among the s bands, which pull its lower mark down to −13.6 eV, and can pull its centre too, which comes out at −6.30 eV, so neither is given as a value.", "Part of Sb 5p lies far down, among the s bands, which pull its lower mark down to −13.0 eV, and can pull its centre too, which comes out at −6.00 eV, so neither is given as a value."]}, "run_times": {"this_property": ["Our DFT code, r²SCAN+rVV10 single point with density of states (6 atoms, 200 k-points, 1,350-point k-mesh for the density of states): 9 s on 16 vCPUs (AMD EPYC)."]}}